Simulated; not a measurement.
{"material": "ZnS with Mg on 25% of the cation sites, stress-free", "series": ["Wurtzites with 12 Mg on cation sites, in a cell of 48 formula units, stress-free: the host changes", "ZnS with n Mg on cation sites, in a cell of 48 formula units, stress-free: the number n changes", "ZnS with 12 X on cation sites, in a cell of 48 formula units, stress-free: the element X changes"], "method": "Plane-wave PAW DFT in our DFT code, with static nuclei, in a neutral periodic cell of 48 formula units, Zn36Mg12S48. Structures were searched with the learned potential PET-MAD, which also proposed the steps, and relaxed on r²SCAN+rVV10's forces at the k-point (¼, ¼, ¼). Values in r²SCAN, PBEsol and LDA are each relaxed again in that functional, on its own lattice, and HSE06's are single points on the r²SCAN+rVV10 structures. Energies, gaps and charges are taken on four k-points that include Γ, after a search for lower electronic states, which also tries spin in the main method, and in the others if the gap is narrow. A gap is between the last filled and the first empty level there, a defect's included. The smooth cutoff is centred at 570 eV, or 510 eV in HSE06. The cell's size and c/a are free, and it keeps its hexagonal shape. The cations are in one fixed quasi-random arrangement. Coordinations are Hoppe's effective ones, with their weighted bond lengths. The dopants' and vacancies' sites aren't searched again in the reversed state, so it can differ in energy. Uniform reversal is a climbing elastic band on which the columns of atoms along c are held in step. The atoms are otherwise free. A barrier is its top over the starting state. That top wasn't tested for a second unstable direction, so a lower way may lie beside it. The polarisation is half the charge that a reversal moves along c, by Berry phases. Those phases, and the images' and the reversed state's energies, are at (¼, ¼, ¼). The steepest slope is the field along c at which the band's own path would run downhill throughout. Nothing is relaxed in a field, so it only estimates the intrinsic coercive field. Real films switch by nuclei and moving walls, at lower fields. The free path holds no atoms, and its barrier depends on the cell's size. It was searched with PET-MAD, on which its way between the saddles rests. The other methods have only the saddle that is highest in the main one.", "known_errors": ["The checks against measurements give mean differences, for r²SCAN+rVV10 unless another method is named. Our marks were set beforehand. A value's is in brackets, and changes between compositions or stresses have to be within 50% of their size, with 80% going the right way.", "The polarisation, against the remanent one of AlScN, AlBN, AlYN, AlGdN, GaScN and ZnMgO films: 7% off on 15 values (mark 10%); the changes are 37% off; 6 of 6 go the right way. This met our marks.", "The steepest slope of a uniform reversal's energy against its polarisation, in stress-free cells, against alloy films' coercive fields: 4.0 times as large on 9 values (mark 50%). This missed our marks. In clamped AlScN it's 6 times. Films switch by nuclei and moving walls.", "That slope's relative changes, against those of coercive fields: the changes are 39% off; 12 of 14 go the right way. This met our marks.", "Barriers have no measured values. Other dopants weren't checked, nor the effects of vacancies.", "VASP's r²SCAN+rVV10 differs by 1% on 6 barriers (of 228 meV per formula unit on average).", "In undoped crystals, on 24 barriers (of 409 meV per formula unit on average), the differences from the RPA are 3% for r²SCAN+rVV10, 4% for r²SCAN, 8% for PBEsol, 4% for LDA and 2% for HSE06.", "The free path is searched twice, the second time harder, and the lower sound one is kept. ", "Our DFT code warns that the Berry phases' mesh is coarse, but 2×2×4 k-points changed 7 polarisations by 0.2% at most.", "Another quasi-random arrangement of the dopants changed 12 uniform barriers by 4% on average, and 19 meV per formula unit at most."], "starting_state": {"r²SCAN+rVV10": {"a_A": 3.846, "c_A": 6.284, "c_over_a": 1.634, "mean_u": 0.3753, "least_and_most_buckling_of_a_column_A": [0.7, 0.82], "volume_per_cation_site_A3": 40.26, "by_element": {"Zn": {"coordination": 4.0, "bond_A": 2.334, "bader_charge_e": 0.97}, "Mg": {"coordination": 4.0, "bond_A": 2.424, "bader_charge_e": 1.67}, "S": {"coordination": 4.0, "bond_A": 2.353, "bader_charge_e": -1.15}}}, "gap_eV": {"r²SCAN+rVV10": 3.05, "HSE06": 3.72}}, "uniform_reversal": {"by the layered hexagonal structure": {"motion": "Each buckled layer flattens, and buckles the other way.", "barrier_meV_per_formula_unit": {"r²SCAN+rVV10": 277.3, "r²SCAN": 281.7, "PBEsol": 261.5, "LDA": 275.7, "HSE06": 272.2}, "polarisation_uC_per_cm2": {"r²SCAN+rVV10": 61.8, "r²SCAN": 61.3, "PBEsol": 61.9, "LDA": 63.5}, "steepest_slope_as_a_field_there_and_back_MV_per_cm": {"r²SCAN+rVV10": [32.6, 32.5], "r²SCAN": [31.0, 30.8], "PBEsol": [32.6, 32.6], "LDA": [34.9, 34.7]}, "reversed_state's_energy_meV_per_formula_unit": {"r²SCAN+rVV10": 0.1, "r²SCAN": 0.1, "PBEsol": 0.2, "LDA": 0.2}, "r²SCAN+rVV10": {"anions'_mean_travel_against_the_cations_A": 1.567, "effective_charge_of_an_anion_over_that_travel_e": -1.98, "images": {"charge_switched_uC_per_cm2": [0.0, 3.0, 8.0, 16.9, 30.5, 45.9, 61.9, 78.3, 93.9, 107.3, 116.0, 120.7, 123.6], "energy_meV_per_formula_unit": [0.0, 15.6, 57.1, 118.6, 193.7, 254.5, 277.6, 253.5, 190.3, 114.9, 54.7, 15.3, 0.1], "largest_force_left_eV_per_A": 0.04}}, "top": {"r²SCAN+rVV10": {"a_A": 4.028, "c_A": 5.629, "c_over_a": 1.398, "mean_u": 0.5001, "least_and_most_buckling_of_a_column_A": [0.0, 0.0], "volume_per_cation_site_A3": 39.55, "by_element": {"Zn": {"coordination": 3.5, "bond_A": 2.328, "bader_charge_e": 1.01}, "Mg": {"coordination": 4.4, "bond_A": 2.485, "bader_charge_e": 1.69}, "S": {"coordination": 3.7, "bond_A": 2.364, "bader_charge_e": -1.18}}}, "gap_eV": {"r²SCAN+rVV10": 2.07, "HSE06": 2.73}}}}, "lowest_free_path_found": {"search": "PET-MAD relaxed 10 paths, towards 1 reversed state. The one that was kept, by its r²SCAN+rVV10 top, began as the route by the layered hexagonal structure, taken by single columns. It has 22 high summits in PET-MAD, of which r²SCAN+rVV10 refined 2.", "barrier_meV_per_formula_unit": {"r²SCAN+rVV10": 76.3, "r²SCAN": 70.5, "PBEsol": 69.7, "LDA": 76.9, "HSE06": 65.0}, "r²SCAN+rVV10": {"barrier_eV_per_cell": 3.66, "barrier_over_the_lowest_uniform_one": 0.28, "columns_at_the_top": {"under a fifth of the way": 16, "on their way": 1, "over four fifths of the way": 7}}, "top": {"r²SCAN+rVV10": {"a_A": 3.877, "c_A": 6.321, "c_over_a": 1.63, "mean_u": 0.4534, "least_and_most_buckling_of_a_column_A": [-0.84, 0.83], "volume_per_cation_site_A3": 41.14, "by_element": {"Zn": {"coordination": 3.9, "bond_A": 2.332, "bader_charge_e": 0.98}, "Mg": {"coordination": 4.0, "bond_A": 2.426, "bader_charge_e": 1.68}, "S": {"coordination": 3.9, "bond_A": 2.352, "bader_charge_e": -1.15}}}, "gap_eV": {"r²SCAN+rVV10": 2.91, "HSE06": 3.58}}}, "changes": {"from": "ZnS, stress-free", "the barrier to uniform reversal by the layered hexagonal structure, in meV per formula unit": {"r²SCAN+rVV10": -72.4, "r²SCAN": -67.2, "PBEsol": -79.7, "LDA": -85.9, "HSE06": -62.9, "methods_agree_on_the_sign": "yes"}, "the barrier on the lowest free path found, in meV per formula unit": {"r²SCAN+rVV10": -11.5, "r²SCAN": -10.4, "PBEsol": -11.2, "LDA": -13.2, "HSE06": -8.7, "methods_agree_on_the_sign": "yes"}, "the polarisation that reverses by the layered hexagonal structure, in μC/cm²": {"r²SCAN+rVV10": -2.4, "r²SCAN": -2.2, "PBEsol": -2.5, "LDA": -2.6, "methods_agree_on_the_sign": "yes"}}, "r²SCAN+rVV10_structure_at_the_top_by_the_layered_hexagonal_structure": {"cell_A": [[12.084, 0.0, 0.0], [0.0, 13.953, 0.0], [0.0, 0.0, 11.258]], "fractional_positions": {"Zn": "0.9976 0.0058 0.9694; 0.1613 0.2547 0.9555; 0.0029 0.1652 0.2242; 0.1669 0.4129 0.2339; 0.9964 0.9984 0.4681; 0.1624 0.2486 0.4809; 0.9933 0.1690 0.7131; 0.1574 0.4182 0.7038; 0.0002 0.4957 0.9778; 0.0035 0.6695 0.2113; 0.1643 0.9206 0.2090; 0.9954 0.5023 0.4602; 0.1618 0.7521 0.4688; 0.9952 0.6661 0.7272; 0.1602 0.9171 0.7278; 0.3303 0.1690 0.2160; 0.4961 0.4083 0.2200; 0.5056 0.2472 0.4788; 0.3310 0.4982 0.9652; 0.5025 0.7452 0.9776; 0.4988 0.9219 0.2140; 0.5044 0.7527 0.4599; 0.5051 0.9124 0.7236; 0.8380 0.2528 0.9783; 0.6673 0.1632 0.2042; 0.6702 0.9999 0.4690; 0.8315 0.2475 0.4584; 0.6749 0.1649 0.7331; 0.8350 0.4183 0.7177; 0.6676 0.5023 0.9782; 0.8350 0.7477 0.9764; 0.8365 0.9181 0.2127; 0.6694 0.4990 0.4605; 0.8356 0.7508 0.4612; 0.6747 0.6696 0.7183; 0.8356 0.9170 0.7250", "Mg": "0.1629 0.7492 0.9681; 0.3313 0.0010 0.9627; 0.5013 0.2535 0.9591; 0.3331 0.9995 0.4744; 0.3313 0.1657 0.7211; 0.5055 0.4182 0.7175; 0.3320 0.6652 0.2217; 0.3328 0.4982 0.4730; 0.3330 0.6686 0.7159; 0.6704 0.9958 0.9687; 0.8340 0.4149 0.2204; 0.6673 0.6678 0.2212", "S": "0.9997 0.0020 0.2200; 0.1661 0.2484 0.2180; 0.9987 0.1643 0.4704; 0.1553 0.4129 0.4652; 0.9981 0.0034 0.7176; 0.1562 0.2543 0.7185; 0.9987 0.1698 0.9671; 0.1673 0.4182 0.9726; 0.0079 0.5051 0.2186; 0.1635 0.7554 0.2063; 0.0012 0.6663 0.4730; 0.1589 0.9143 0.4661; 0.9965 0.5009 0.7196; 0.1585 0.7527 0.7307; 0.9917 0.6591 0.9656; 0.1584 0.9223 0.9709; 0.3323 0.0040 0.2219; 0.4984 0.2454 0.2098; 0.3341 0.1745 0.4798; 0.5099 0.4115 0.4817; 0.3329 0.9899 0.7154; 0.5104 0.2441 0.7282; 0.3250 0.1718 0.9574; 0.4993 0.4263 0.9558; 0.3350 0.4915 0.2332; 0.4975 0.7590 0.2215; 0.3316 0.6758 0.4689; 0.5090 0.9169 0.4718; 0.3241 0.4960 0.7052; 0.5106 0.7482 0.7162; 0.3386 0.6614 0.9688; 0.4976 0.9084 0.9659; 0.6676 0.9977 0.2074; 0.8347 0.2411 0.2257; 0.6663 0.1630 0.4644; 0.8332 0.4159 0.4574; 0.6698 0.9999 0.7304; 0.8317 0.2544 0.7112; 0.6766 0.1699 0.9730; 0.8332 0.4162 0.9808; 0.6552 0.4937 0.2156; 0.8422 0.7539 0.2256; 0.6684 0.6646 0.4571; 0.8317 0.9171 0.4688; 0.6783 0.5073 0.7232; 0.8346 0.7530 0.7121; 0.6699 0.6678 0.9824; 0.8433 0.9105 0.9690"}}, "run_times": ["one route's r²SCAN+rVV10 relaxations and elastic bands in our DFT code, with starts and steps from PET-MAD (96 atoms): 948 s on 8 vCPUs (Intel Xeon 6975P-C).", "a search for paths with PET-MAD, and its r²SCAN+rVV10 saddles in our DFT code, 2 runs (96 atoms): 2,258 to 5,000 s each on 16 vCPUs (AMD EPYC 9755).", "r²SCAN+rVV10 single points in our DFT code, with a search for lower electronic states and Bader charges (96 atoms): 943 s on 8 vCPUs (AMD EPYC 9755).", "the phases, bands and saddle relaxed again in r²SCAN, in our DFT code, with steps from PET-MAD (96 atoms): 1,952 s on 8 vCPUs (AMD EPYC 9755).", "r²SCAN single points in our DFT code, with a search for lower electronic states (96 atoms): 182 s on 8 vCPUs (AMD EPYC 9755).", "the phases, bands and saddle relaxed again in PBEsol, in our DFT code, with steps from PET-MAD (96 atoms): 928 s on 8 vCPUs (AMD EPYC 9755).", "PBEsol single points in our DFT code, with a search for lower electronic states (96 atoms): 155 s on 8 vCPUs (AMD EPYC 9755).", "the phases, bands and saddle relaxed again in LDA, in our DFT code, with steps from PET-MAD (96 atoms): 737 s on 8 vCPUs (AMD EPYC 9755).", "LDA single points in our DFT code, with a search for lower electronic states (96 atoms): 304 s on 8 vCPUs (AMD EPYC 9755).", "HSE06 single points in our DFT code, with a search for lower electronic states (96 atoms): 77 s on one H100.", "r²SCAN+rVV10 single points in our DFT code, with a search for lower electronic states and Berry phases (96 atoms): 334 s on 8 vCPUs (AMD EPYC 9755).", "r²SCAN single points in our DFT code, with a search for lower electronic states and Berry phases (96 atoms): 391 s on 8 vCPUs (AMD EPYC 9755).", "PBEsol single points in our DFT code, with a search for lower electronic states and Berry phases (96 atoms): 300 s on 8 vCPUs (AMD EPYC 9755).", "LDA single points in our DFT code, with a search for lower electronic states and Berry phases (96 atoms): 235 s on 8 vCPUs (AMD EPYC 9755)."]}